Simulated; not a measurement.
{"formula": "LaGaZrO5", "space_group": "C2/c", "property": "electronic permittivity and Born charges", "method": {"name": "HSE06 perturbation theory, with the ions held, on the structure from r²SCAN", "program": "dft", "known_error": "In our tests of HSE06 on 19 crystals without moments, the electronic permittivity was typically 2% from the measured one, and at worst 35% too low."}, "notes": ["The indices and the reflectance, at normal incidence, hold well below the gap and above the vibrations, and the polarisability is by Clausius and Mossotti's relation. A single permittivity is a mean over directions, and the single index and the reflectance follow from the mean electronic permittivity. The principal indices are listed lowest first, and the birefringence is their spread.", "Tensors have x along a and y in the plane of a and b, and a Born tensor is that of the atom at its site's listed position, with a row for each direction of the field. An element's sites are numbered in the structure's order.", "The structure's stability wasn't tested in HSE06.", "The remaining notes are on the crystal's structure and ground state.", "The gap in r²SCAN is typically 20 to 30% too narrow, by our tests."], "structure": {"cell": {"a": 6.886, "b": 9.394, "c": 7.479, "beta": 112.22}, "sites": [["La", "4e", 0, 0.3339, 0.25], ["Ga", "4e", 0, 0.6803, 0.25], ["Zr", "4a", 0, 0, 0], ["O", "4e", 0, 0.0851, 0.25], ["O", "8f", 0.111, 0.2068, 0.6109], ["O", "8f", 0.1817, 0.4455, 0.9234]], "relaxed_in": "r²SCAN", "starting_structure": "a calculated one from the Alexandria database"}, "values": {"electronic_permittivity": 3.81, "refractive_index": 1.95, "principal_refractive_indices": [1.91, 1.961, 1.985], "birefringence": 0.075, "reflectance_below_the_gap": 0.104, "electronic_polarisability_Å3_per_formula_unit": 12.9, "electronic_permittivity_tensor": [[3.73, 0, 0.1], [0, 3.94, 0], [0.1, 0, 3.76]], "born_charges_e": [{"site": "La", "mean": 4.08, "tensor": [[3.92, 0, 0.63], [0, 4.73, 0], [0.58, 0, 3.6]]}, {"site": "Ga", "mean": 2.91, "tensor": [[2.75, 0, 0.12], [0, 3.26, 0], [-0.25, 0, 2.72]]}, {"site": "Zr", "mean": 5.39, "tensor": [[5.43, -0.36, -0.3], [-0.37, 5.01, 0.5], [0.19, 0.65, 5.73]]}, {"site": "O1", "mean": -2.83, "tensor": [[-1.68, 0, 1.06], [0, -2.9, 0], [1.06, 0, -3.92]]}, {"site": "O2", "mean": -2.38, "tensor": [[-2.28, 0.18, -0.06], [0.05, -2.73, -0.47], [-0.1, -0.45, -2.12]]}, {"site": "O3", "mean": -2.4, "tensor": [[-2.93, -0.36, -0.7], [-0.39, -2.32, -0.02], [-0.68, -0.07, -1.94]]}]}, "ground_state": {"method": "r²SCAN", "program": "dft", "energy_above_hull_meV_per_atom": 33, "magnetic_order": "none"}, "run_times": {"this_property": ["HSE06 single point (16 atoms, 16 k-points): 13 s on 16 vCPUs (AMD EPYC).", "HSE06 DFPT permittivity and Born charges with their ground state (16 atoms, 16 k-points, further k-points of its own for the field's response): 69 s on 16 vCPUs (AMD EPYC).", "Together these used 22 vCPU-minutes."]}}